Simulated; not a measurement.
{"formula": "HfZrS", "space_group": "P3m1", "property": "orbital make-up of the electronic states", "method": {"name": "r²SCAN, with Löwdin's projections of the states", "program": "our DFT code", "known_error": "In our tests on 61 crystals, our DFT code and VASP agreed within 0.05 eV on a centre and 1 point on a share nine times in ten, but another choice of orbitals often changes a share by 10 to 60% of itself, and typically moves a centre by 0.1 eV, or by 0.3 for an early metal's d and 0.7 for a metal's p."}, "notes": ["Our DFT code projects the states on free atoms' orbitals, made orthogonal by Löwdin's method, and our own script averages over energy, so counts and shares are approximate.", "A shell's centre is the mean energy of the middle 80% of its filled states, over all its element's atoms, and its marks are the means around their 10% and 90% points. Its count includes its share of the bonds, so a formally empty shell has one too.", "Energies are from the Fermi level, and states are counted down to −17 eV. A shell may have gaps between its marks, so its centre is a mean and needn't be a level. Weight in a distant band can pull a mark far out, and the centre too.", "Densities of states are of both spins, and are converged to about 5%, except beside narrow peaks and in dips. Those at the Fermi level are averaged over about 0.1 eV, so beside a steep edge they take in its tail.", "The rest of the states lies in shells that aren't named, such as most elements' outer s, or in no orbital, as between the atoms. Most metals' empty p shells aren't projected on, so their neighbours' counts and shares take in part of that weight.", "These states are calculated without spin–orbit coupling, which would split Hf 5d."], "structure": {"cell": {"a": 3.475, "c": 5.682}, "sites": [["Hf", "1a", 0, 0, 0], ["Zr", "1b", "1/3", "2/3", 0.4222], ["S", "1c", "2/3", "1/3", 0.7144]], "relaxed_in": "r²SCAN", "starting_structure": "a calculated one from the Alexandria database"}, "values": {"filled_shells": {"Hf 5d": {"electrons_per_atom": 3.0, "centre_eV": -2.55, "lower_mark_eV": -8.1, "upper_mark_eV": -0.7}, "Zr 4d": {"electrons_per_atom": 3.1, "centre_eV": -2.29, "lower_mark_eV": -7.3, "upper_mark_eV": -0.6}, "S 3p": {"electrons_per_atom": 4.5, "centre_eV": -6.1, "lower_mark_eV": -7.4, "upper_mark_eV": -4.0}}, "states_at_the_fermi_level_per_eV_per_atom": 0.28, "mean_states_per_eV_per_atom_in_ranges_from_the_fermi_level": {"−1.5 to 0 eV": 0.68, "−0.3 to 0 eV": 0.24, "0 to 0.3 eV": 0.34, "0 to 1.5 eV": 0.72}, "shares_at_the_fermi_level_percent": {"Zr 4d": 47, "Hf 5d": 44, "S 3p": 3, "the rest": 7}, "states_at_the_fermi_level_per_eV_per_atom_of_its_element": {"Hf 5d": 0.36, "Zr 4d": 0.39, "S 3p": 0.024}}, "ground_state": {"method": "r²SCAN", "program": "our DFT code", "energy_above_hull_meV_per_atom": 47, "magnetic_order": "none"}, "notes_on_the_results": {"notes": ["Within 1.5 eV of the Fermi level the density of states, per eV and atom and averaged over about 0.1 eV, is highest (1.32) at −1.45 eV. It stays above half of that from −1.83 to −0.63 eV, which reaches beyond those 1.5 eV. Within 1.5 eV of the Fermi level it is lowest (0.23) at −0.25 eV."]}, "run_times": {"this_property": ["Our DFT code, r²SCAN single point with density of states (3 atoms, 864 k-points, 5,808-point k-mesh for the density of states): 32 s on 4 vCPUs (AMD EPYC)."]}}